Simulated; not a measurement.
{"formula": "RbLa9Ir4O24", "space_group": "I4/m", "property": "effective masses", "method": {"name": "r²SCAN without spin–orbit coupling or phonons, as the bare bands' conductivity masses, averaged over each edge's carriers at 300 K", "program": "The DFT code and BoltzTraP2 26.3.1", "known_error": "We have no test on magnets or on bands as narrow as its holes', whose masses depend strongly on the functional, and whose real carriers often hop as small polarons."}, "notes": ["A carrier's mass is the harmonic mean over directions.", "The distance to the next band is the least at one k-point, among the states within 0.1 eV of the edge.", "Spin–orbit coupling on its heavy atoms can change the masses markedly.", "The moments are held in their order, which a real crystal may have lost at 300 K. Another order, even of nearly the same energy, can halve or double a heavy mass.", "Values are capped at 50 mₑ. A heavier mass is only rough, and the interpolation's noise can make it far too light.", "The remaining notes are on the crystal's structure and ground state.", "The ground state's band edges weren't searched for again with spin–orbit coupling, so its gap with that may be too wide. The ground state's two gaps alone don't show whether spin–orbit coupling has inverted the bands.", "The magnetic orders were compared without spin–orbit coupling, which is strong on Ir, and can change which is lowest.", "r²SCAN can choose the wrong magnetic order, or give one to a crystal that really has none."], "caution": "Some of these results are doubtful; see the notes after them.", "structure": {"cell": {"a": 7.729, "c": 17.964}, "sites": [["Rb", "2a", 0, 0, 0], ["La", "2b", 0, 0, 0.5], ["La", "16i", 0.1824, 0.3161, 0.3552], ["Ir", "4c", 0, 0.5, 0], ["Ir", "4e", 0, 0, 0.2603], ["O", "4e", 0, 0, 0.1512], ["O", "4e", 0, 0, 0.3728], ["O", "8h", 0.2074, 0.633, 0], ["O", "16i", 0.0602, 0.7554, 0.2656], ["O", "16i", 0.0987, 0.3675, 0.0879]], "relaxed_in": "r²SCAN", "starting_structure": "a measured one from the Crystallography Open Database"}, "values": {"electron_mass_mₑ": 2.0, "electron_masses_by_direction_mₑ": {"in the ab plane": 1.4, "along c": "over 50"}, "electron_density_of_states_mass_mₑ": 2.1, "effective_density_of_conduction_states_at_300_K_per_cm3": 7.4e+19, "distance_to_the_next_conduction_band_of_its_spin_eV": 0.15, "hole_mass_mₑ": 6.9, "hole_masses_by_direction_mₑ": {"in the ab plane": 4.7, "along c": "over 50"}, "hole_density_of_states_mass_mₑ": 3.8, "effective_density_of_valence_states_at_300_K_per_cm3": 1.9e+20, "distance_to_the_next_valence_band_of_its_spin_eV": 0.05}, "ground_state": {"method": "r²SCAN", "program": "dft", "energy_above_hull_meV_per_atom": 0, "magnetic_order": "antiferromagnetic"}, "notes_on_the_results": {"notes": ["Electrons: 1.35 mₑ in the ab plane and over 14000 along c, with a harmonic mean of 2.03. Their density-of-states mass, with all bands and valleys, is 2.06 mₑ. At the edge's own wavevector, the next band of its spin lies 0.27 eV higher. Among the states within 0.1 eV of the edge, that vertical distance falls to about 0.15 eV.", "Holes: 4.68 mₑ in the ab plane and 180 along c, with a harmonic mean of 6.93. Their density-of-states mass, with all bands and valleys, is 3.83 mₑ. At the edge's own wavevector, the next band of its spin lies 0.12 eV lower. Among the states within 0.1 eV of the edge, that vertical distance falls to about 0.05 eV.", "The gap of these bands, 0.11 eV, is well under HSE06's, 1.34, but HSE06 can overstate the gaps of such compounds, so either may be the nearer.", "The real crystal may be a metal, without these band edges.", "The magnetic cell is twice as large as the crystal's primitive cell. That folds the bands, so the next band can be the same one, brought from another wavevector.", "The remaining notes are on the crystal's structure and ground state.", "In its magnetic order, a distortion shifts atoms by up to 0.03 Å, which is averaged out in the structure that is given.", "Without a U, the gap in r²SCAN of a compound with moments on an open d shell can be several times too narrow.", "By the formula's charges, its Ir has four 5d electrons, and in an octahedron spin–orbit coupling usually leaves such an ion with no moment (J = 0). So the real crystal may well have no moments on Ir, and no order of them. In our tests K₂OsBr₆ and Ba₂YIrO₆ kept their moments even with the coupling, though both are really non-magnetic (Warzanowski et al., doi:10.1103/PhysRevB.108.125120, 2023; and Hammerath et al., arXiv:1707.06027, 2017)."]}, "run_times": {"this_property": ["r²SCAN single point with band energies, 8 runs (76 atoms, 64 k-points, spin-polarised): from 75 s (bands at 1 k-point) to 16 min (bands at 160 k-points) on 16 vCPUs (AMD EPYC), summing to 82 min.", "BoltzTraP2, band interpolation and Boltzmann transport (76 atoms, 28 bands, 116 irreducible k-points): 4 s on 4 vCPUs (AMD EPYC).", "Together these used 22 vCPU-hours."]}}